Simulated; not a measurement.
{"formula": "K2Zn(NH2)4", "space_group": "P-1", "property": "orbital make-up of the electronic states", "method": {"name": "r²SCAN, with Löwdin's projections of the states", "program": "our DFT code", "known_error": "In our tests on 61 crystals, our DFT code and VASP agreed within 0.05 eV on a centre and 1 point on a share nine times in ten, but another choice of orbitals often changes a share by 10 to 60% of itself, and typically moves a centre by 0.1 eV, or by 0.3 for an early metal's d and 0.7 for a metal's p."}, "notes": ["Our DFT code projects the states on free atoms' orbitals, made orthogonal by Löwdin's method, and our own script averages over energy, so counts and shares are approximate.", "A shell's centre is the mean energy of the middle 80% of its filled states, over all its element's atoms, and its marks are the means around their 10% and 90% points. Its count includes its share of the bonds, so a formally empty shell has one too.", "What a shell has below the lowest energy that is counted, as in the 2s bands of N, O and F, is left out, so its count can be short.", "In our tests against measurement (in arXiv:1505.05245 and arXiv:2007.11150), r²SCAN put the d states of Zn and Cd 1.6 to 3.2 eV too high.", "Energies are from the valence-band top, and states are counted down to −12 eV, or −17 for K 3p and Zn 3d. A shell may have gaps between its marks, so its centre is a mean and needn't be a level. Weight in a distant band can pull a mark far out, and the centre too.", "The shares of the highest filled and the lowest empty state are means over any states that are degenerate with them. Those within 0.3 eV can differ, since a flatter band nearby can outweigh that state.", "The remaining notes are on the crystal's structure and ground state.", "The gap in r²SCAN is typically 20 to 30% too narrow, by our tests."], "caution": "Some of these results are doubtful; see the notes after them.", "values": {"filled_shells": {"K 3p": {"electrons_per_atom": 6.0, "centre_eV": -12.91, "lower_mark_eV": -13.1, "upper_mark_eV": -12.7}, "Zn 3d": {"electrons_per_atom": 10.0, "centre_eV": -4.62, "lower_mark_eV": -5.2, "upper_mark_eV": -2.8}, "N 2p": {"electrons_per_atom": 4.5, "centre_eV": -3.19, "lower_mark_eV": -6.5, "upper_mark_eV": -0.5}, "H 1s": {"electrons_per_atom": 0.4, "centre_eV": -6.07, "lower_mark_eV": -6.8, "upper_mark_eV": -3.5}}, "shares_within_0.3_eV_of_the_valence_band_top_percent": {"N 2p": 87, "Zn 3d": 8, "the rest": 5}, "shares_within_0.3_eV_of_the_conduction_band_bottom_percent": {"H 1s": 16, "N 2p": 6, "the rest": 78}, "shares_of_the_highest_filled_state_percent": {"N 2p": 89, "Zn 3d": 7, "the rest": 3}, "shares_of_the_lowest_empty_state_percent": {"H 1s": 15, "N 2p": 3, "the rest": 82}}, "structure": {"cell": {"a": 6.688, "b": 7.427, "c": 7.888, "alpha": 72.67, "beta": 84.77, "gamma": 63.98}, "sites": [["K", "2i", 0.2036, 0.0639, 0.3203], ["K", "2i", 0.2499, 0.0026, 0.8654], ["Zn", "2i", 0.2845, 0.6003, 0.2306], ["N", "2i", 0.0744, 0.7262, 0.415], ["N", "2i", 0.0986, 0.694, 0.0024], ["N", "2i", 0.4601, 0.2812, 0.3323], ["N", "2i", 0.5039, 0.7343, 0.1812], ["H", "2i", 0.0311, 0.344, 0.5549], ["H", "2i", -0.0027, 0.6196, 0.0349], ["H", "2i", 0.1784, 0.6537, 0.5262], ["H", "2i", 0.2086, 0.6141, 0.9226], ["H", "2i", 0.3886, 0.3484, 0.7098], ["H", "2i", 0.3843, 0.7308, 0.6517], ["H", "2i", 0.4115, 0.2531, 0.4604], ["H", "2i", 0.3995, 0.317, 0.9179]], "relaxed_in": "r²SCAN", "starting_structure": "a calculated one from the Materials Project"}, "ground_state": {"method": "r²SCAN", "program": "our DFT code", "energy_above_hull_meV_per_atom": 0, "magnetic_order": "none"}, "notes_on_the_results": {"notes": ["The highest energy at which K 3p holds most of the states is −12.66 eV, and the next band begins 5.75 eV above that.", "The rest of the states lies in shells that aren't named, such as most elements' outer s, or in no orbital, as between the atoms. At the conduction-band bottom it is so large that the named shells are a poor description. Most metals' empty p shells aren't projected on, so their neighbours' counts and shares take in part of that weight."]}, "run_times": {"this_property": ["Our DFT code, r²SCAN single point with density of states (30 atoms, 4×4×4 k-mesh, 648-point k-mesh for the density of states): 51 s on 16 vCPUs (AMD EPYC)."]}}